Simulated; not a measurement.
{"formula": "CrNi3", "space_group": "I4/mmm", "property": "orbital make-up of the electronic states", "method": {"name": "r²SCAN, with Löwdin's projections of the states", "program": "our DFT code", "known_error": "In our tests on 61 crystals, our DFT code and VASP agreed within 0.05 eV on a centre and 1 point on a share nine times in ten, but another choice of orbitals often changes a share by 10 to 60% of itself, and typically moves a centre by 0.1 eV, or by 0.3 for an early metal's d and 0.7 for a metal's p."}, "notes": ["Our DFT code projects the states on free atoms' orbitals, made orthogonal by Löwdin's method, and our own script averages over energy, so counts and shares are approximate.", "A shell's centre is the mean energy of the middle 80% of its filled states, over all its element's atoms, and its marks are the means around their 10% and 90% points. Its count includes its share of the bonds, so a formally empty shell has one too.", "Energies are from the Fermi level, and states are counted down to −12 eV, or −17 for Cr 3d. A shell may have gaps between its marks, so its centre is a mean and needn't be a level. Weight in a distant band can pull a mark far out, and the centre too.", "Densities of states are of both spins, and are converged to about 5%, except beside narrow peaks and in dips. Those at the Fermi level are averaged over about 0.1 eV, so beside a steep edge they take in its tail.", "The rest of the states lies in shells that aren't named, such as most elements' outer s, or in no orbital, as between the atoms. Most metals' empty p shells aren't projected on, so their neighbours' counts and shares take in part of that weight.", "The remaining notes are on the crystal's structure and ground state.", "r²SCAN puts the magnetic metals Cr, Fe and Co too low in energy beside many of their compounds, so one that has been made can seem unstable, most of all where that element is among its competing phases.", "r²SCAN can give a metal moments that are too large, or that the real one lacks, and can choose the wrong order."], "values": {"filled_shells": {"Cr 3d": {"electrons_per_atom": 5.1, "centre_eV": -2.34, "lower_mark_eV": -4.6, "upper_mark_eV": -0.5}, "Ni 3d": {"electrons_per_atom": 8.8, "centre_eV": -2.11, "lower_mark_eV": -3.9, "upper_mark_eV": -0.6}}, "states_at_the_fermi_level_per_eV_per_atom": 1.0, "mean_states_per_eV_per_atom_in_ranges_from_the_fermi_level": {"−1.5 to 0 eV": 1.9, "−0.3 to 0 eV": 1.29, "0 to 0.3 eV": 0.95, "0 to 1.5 eV": 0.6}, "shares_at_the_fermi_level_percent": {"Ni 3d": 67, "Cr 3d": 24, "the rest": 9}, "states_at_the_fermi_level_per_eV_per_atom_of_its_element": {"Cr 3d": 0.95, "Ni 3d": 0.9}}, "structure": {"cell": {"a": 3.495, "c": 7.153}, "sites": [["Cr", "2a", 0, 0, 0], ["Ni", "2b", 0, 0, 0.5], ["Ni", "4d", 0, 0.5, 0.25]], "relaxed_in": "r²SCAN", "starting_structure": "a calculated one from the Alexandria database"}, "ground_state": {"method": "r²SCAN", "program": "our DFT code", "energy_above_hull_meV_per_atom": 20, "magnetic_order": "ferrimagnetic"}, "notes_on_the_results": {"notes": ["Within 1.5 eV of the Fermi level the density of states, per eV and atom and averaged over about 0.1 eV, is highest (2.64) at −1.25 eV. Within 1.5 eV of the Fermi level it is lowest (0.28) at +0.85 eV."]}, "run_times": {"this_property": ["Our DFT code, r²SCAN single point with density of states (8 atoms, 500 k-points, 3,249-point k-mesh for the density of states, spin-polarised): 29 s on 16 vCPUs (AMD EPYC)."]}}